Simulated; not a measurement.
{"material": "amorphous SiO₂/largely crystalline HfO₂ with an oxide layer of 50% Y and 50% Zr", "family": "dipole layers between amorphous silica and largely crystalline hafnia", "design": {"dopant": "Y", "codopant": "Zr", "share": 50}, "added_cations_1e14_per_cm2": {"Y": 3.63, "Zr": 3.63}, "method": "Learned potentials made this structure. NEP89 quenched the two films, and PET-MAD relaxed them, and then, with every mass set to 25 u, melted the middle of the stack at 5000 K, held it at 3200 K for 4.5 ps, cooled it to 1400 K in 9 ps and then to 100 K, and relaxed it. r²SCAN at 500 eV (PAW, Γ point, dipole correction) then relaxed it for up to 12 steps, towards 0.12 eV/Å. Atoms tagged 0 stayed where the potentials put them, and those tagged 2 moved as one body. The undoped stacks' and crystalline oxides' values were calculated beforehand in the DFT code, with the same PAW files. A threshold shift is the vacuum step of a blank, which is the same stack with a layer of HfO₂, less this stack's.", "check_against_measurements": "This method missed its check: for six elements, differences between mean shifts were 0.32 V off, where 0.25 was allowed and predicting no change gives 0.44. That supports a large change's direction, and not its size. The other quantities are unchecked. Measured with Y alone, in other stacks: −0.14 V for 0.1 nm of its oxide, and −0.22 V for 0.7 nm (Zheng et al., IEEE Transactions on Electron Devices, 2022). No measured shift was compared for Zr.", "limits": "There is no silicon channel, gate metal or fixed charge, and the layer was put at the interface by hand. The potentials have no explicit long-range electrostatics. PET-MAD's energies favour large dipoles more than r²SCAN's do, so it probably exaggerates differences between layers. The slab's free faces can set its gap. The melt's height is fixed by an assumed volume for each oxide, which the added thickness mostly repeats.", "note": "This is one small glass. Its step scatters from glass to glass by 0.6 to 1.2 V, depending on the layer, so only the mean of many is a prediction. A state's shares are as the DFT code divides it among the atoms, and another division would give other shares.", "zero_of_the_shifts": "The blank only adds HfO₂ to HfO₂, which should shift nothing, yet its vacuum step lies 0.26 ± 0.05 V from that of the stack with no layer, for an unknown cause. So the zero of these shifts is unsure by about that much, and those from the blank were mostly more negative than the measured ones.", "threshold_shift_of_all_cells_V": {"mean": -0.286, "standard_error": 0.068, "cells": 128, "mean_from_the_stack_with_no_layer": -0.021}, "r2SCAN": {"vacuum_step_hafnia_less_silica_eV": -0.387, "slab_gap_eV": 3.718, "highest_filled_state_shares": {"Si": 0.0, "O": 0.95, "Hf": 0.05, "Zr": 0.0, "Y": 0.0}, "lowest_empty_state_shares": {"Si": 0.01, "O": 0.37, "Hf": 0.07, "Zr": 0.53, "Y": 0.01}, "threshold_shift_V": -1.213, "largest_force_left_eV_per_angstrom": 0.107, "dopants": {"Y": {"effective_coordination_number": 5.14, "oxygen_bond_angstrom": 2.269, "share_of_its_oxygens_on_Si": 0.33, "share_of_its_oxygens_on_Hf": 0.56}, "Zr": {"effective_coordination_number": 4.67, "oxygen_bond_angstrom": 2.06, "share_of_its_oxygens_on_Si": 0.22, "share_of_its_oxygens_on_Hf": 0.67}}, "Si_O_Si_bridges": 44, "oxygens_on_one_Si": 8, "O_O_bonds": 0}, "structure_from_the_learned_potentials": {"cell_angstrom": [10.5, 10.5, 29.0], "elements": "Si Si Si Si O Si O O O O O O O O Si O Si O O O O Si Si O Si O Si Si O Si O Si O O Si O O Si Si O Si O O O Si O Si O O O O O O O O Si O O O Si O O O O O O Si O O O Si O O O O Hf Hf Hf O O Hf O Hf O Hf O O Hf O O Hf Hf O O Hf Hf O O Hf Hf O O O O Hf O O Hf O Hf O O Hf O O O O O O O Hf O O O O Hf Hf O O O O O Hf Hf O O O O O O O O Hf Hf Zr O O Zr O Y Zr O O Y O O Y O O O Zr O O O O Y", "tags": "1011010101001010100110011001000000101001000111001101111100101101010111101222222221111221111221211111112211122121212122121112112122111222121222221111111111111111111111", "positions_angstrom": [[6.043, 2.191, 11.551], [0.029, 0.477, 6.16], [0.51, 3.013, 11.894], [1.47, 1.074, 9.89], [0.359, 4.674, 5.52], [8.224, 4.183, 11.377], [9.82, 3.483, 7.542], [6.997, 3.399, 12.124], [0.684, 6.24, 7.73], [7.013, 0.847, 11.405], [0.181, 1.954, 5.508], [3.672, 9.9, 7.812], [9.657, 7.531, 10.109], [10.15, 7.222, 5.531], [4.552, 3.96, 9.43], [7.643, 7.976, 5.609], [10.241, 6.298, 9.092], [6.54, 6.491, 7.407], [8.519, 3.264, 5.24], [5.59, 10.248, 9.687], [4.275, 8.436, 12.848], [5.299, 6.483, 8.419], [2.772, 0.63, 7.21], [1.664, 4.191, 12.105], [7.044, 10.031, 10.388], [7.267, 3.893, 7.462], [9.726, 9.904, 8.68], [2.075, 5.284, 10.959], [4.418, 3.445, 7.911], [9.18, 8.419, 6.036], [9.658, 9.838, 5.36], [4.358, 3.107, 6.341], [4.987, 6.878, 5.329], [2.139, 1.494, 8.438], [8.195, 7.319, 14.207], [1.559, 10.446, 6.368], [3.283, 8.935, 10.387], [0.732, 6.16, 6.1], [6.57, 6.749, 5.819], [5.162, 7.932, 9.026], [3.713, 6.039, 5.991], [9.44, 8.628, 7.655], [3.912, 6.239, 7.595], [5.195, 2.752, 10.309], [4.344, 9.303, 9.209], [2.585, 6.69, 11.609], [8.556, 4.02, 8.417], [9.779, 0.637, 7.604], [5.127, 1.763, 12.836], [8.913, 7.876, 12.774], [2.232, 6.563, 5.598], [0.5, 2.304, 10.423], [5.517, 5.282, 9.484], [6.634, 9.746, 14.278], [8.246, 3.462, 9.9], [8.455, 7.406, 11.242], [7.074, 5.351, 5.169], [8.817, 5.601, 8.74], [6.619, 6.985, 14.212], [9.993, 3.36, 5.931], [0.703, 5.514, 10.133], [2.592, 0.955, 11.023], [3.708, 4.437, 5.643], [0.548, 10.184, 9.608], [3.584, 1.677, 6.252], [8.031, 5.82, 11.38], [7.146, 3.866, 5.837], [3.157, 4.502, 10.046], [1.85, 9.139, 12.695], [8.362, 10.207, 9.493], [2.98, 8.281, 11.863], [5.812, 2.971, 5.607], [0.773, 0.233, 15.408], [0.721, 6.6, 23.778], [7.724, 6.6, 23.771], [4.224, 10.481, 22.301], [5.973, 2.646, 23.401], [7.723, 10.483, 22.302], [5.973, 4.116, 22.008], [9.476, 6.645, 21.816], [9.472, 2.645, 23.408], [2.451, 3.19, 19.495], [3.767, 1.602, 16.468], [7.54, 2.261, 18.716], [2.588, 1.218, 19.636], [5.975, 6.644, 21.816], [9.474, 4.117, 22.017], [5.918, 6.832, 19.738], [0.924, 4.92, 15.578], [7.327, 4.59, 16.185], [5.808, 5.848, 16.167], [7.724, 5.231, 22.298], [7.719, 3.793, 23.828], [2.59, 0.428, 17.723], [0.724, 5.233, 22.304], [7.814, 2.813, 16.771], [5.608, 5.63, 18.156], [8.296, 1.85, 14.98], [4.025, 4.184, 18.565], [0.763, 3.956, 18.387], [4.182, 7.812, 19.547], [6.083, 7.887, 16.521], [2.47, 1.397, 21.819], [2.472, 9.369, 22.017], [9.335, 1.197, 19.565], [0.757, 0.29, 19.936], [2.987, 2.619, 14.685], [0.721, 10.483, 22.304], [5.975, 1.393, 21.818], [7.698, 8.971, 17.452], [2.47, 6.648, 21.82], [1.001, 7.978, 19.233], [4.223, 5.232, 22.3], [7.788, 5.653, 20.163], [4.225, 6.598, 23.774], [4.499, 4.093, 16.528], [9.472, 9.368, 22.012], [4.224, 3.791, 23.827], [4.564, 2.171, 18.426], [5.974, 9.366, 22.012], [6.044, 0.958, 19.425], [9.24, 10.456, 17.892], [9.868, 5.398, 17.979], [0.723, 1.351, 23.779], [7.422, 8.027, 19.178], [9.462, 6.635, 19.555], [2.473, 2.645, 23.404], [4.125, 0.013, 15.055], [7.722, 9.042, 23.829], [0.72, 9.043, 23.829], [7.722, 0.164, 20.26], [4.078, 6.259, 15.117], [2.483, 6.806, 19.71], [2.472, 7.896, 23.405], [4.224, 9.04, 23.828], [0.724, 3.793, 23.831], [5.869, 1.9, 16.043], [7.724, 1.35, 23.778], [4.243, 0.249, 20.207], [4.222, 1.349, 23.773], [2.473, 4.118, 22.015], [9.473, 1.396, 21.822], [5.974, 7.894, 23.401], [9.472, 7.894, 23.402], [6.501, 1.176, 14.355], [9.419, 7.777, 17.735], [9.588, 3.773, 12.133], [5.104, 8.576, 14.665], [10.305, 2.869, 19.636], [0.377, 2.326, 15.288], [2.858, 4.578, 15.465], [9.798, 2.919, 17.048], [2.502, 5.472, 18.06], [2.9, 0.914, 13.125], [0.964, 7.94, 15.862], [7.254, 8.498, 10.97], [0.236, 9.114, 14.21], [0.78, 1.947, 13.077], [8.739, 8.413, 15.322], [4.234, 5.292, 20.232], [10.151, 6.466, 16.221], [6.296, 10.319, 17.888], [9.101, 6.035, 14.577], [0.69, 5.484, 20.14], [2.109, 3.003, 16.924], [0.736, 9.499, 17.638]]}, "structure_after_r2SCAN": {"cell_angstrom": [10.5, 10.5, 29.0], "elements": "Si Si Si Si O Si O O O O O O O O Si O Si O O O O Si Si O Si O Si Si O Si O Si O O Si O O Si Si O Si O O O Si O Si O O O O O O O O Si O O O Si O O O O O O Si O O O Si O O O O Hf Hf Hf O O Hf O Hf O Hf O O Hf O O Hf Hf O O Hf Hf O O Hf Hf O O O O Hf O O Hf O Hf O O Hf O O O O O O O Hf O O O O Hf Hf O O O O O Hf Hf O O O O O O O O Hf Hf Zr O O Zr O Y Zr O O Y O O Y O O O Zr O O O O Y", "tags": "1011010101001010100110011001000000101001000111001101111100101101010111101222222221111221111221211111112211122121212122121112112122111222121222221111111111111111111111", "positions_angstrom": [[6.03, 2.115, 11.543], [0.029, 0.477, 6.16], [0.462, 2.881, 11.855], [1.467, 1.025, 9.859], [0.359, 4.674, 5.52], [8.204, 4.101, 11.362], [9.82, 3.483, 7.542], [6.954, 3.35, 12.095], [0.684, 6.24, 7.73], [7.048, 0.769, 11.437], [0.181, 1.954, 5.508], [3.672, 9.9, 7.812], [9.701, 7.474, 10.099], [10.15, 7.222, 5.531], [4.564, 3.916, 9.434], [7.643, 7.976, 5.609], [10.259, 6.244, 9.089], [6.54, 6.491, 7.407], [8.519, 3.264, 5.24], [5.571, 10.231, 9.737], [4.302, 8.092, 12.711], [5.299, 6.483, 8.419], [2.772, 0.63, 7.21], [1.621, 4.044, 12.074], [7.049, 9.976, 10.383], [7.267, 3.893, 7.462], [9.726, 9.904, 8.68], [2.027, 5.105, 10.91], [4.418, 3.445, 7.911], [9.18, 8.419, 6.036], [9.658, 9.838, 5.36], [4.358, 3.107, 6.341], [4.987, 6.878, 5.329], [2.139, 1.494, 8.438], [8.187, 7.02, 14.056], [1.559, 10.446, 6.368], [3.283, 8.788, 10.309], [0.732, 6.16, 6.1], [6.57, 6.749, 5.819], [5.231, 7.961, 8.956], [3.713, 6.039, 5.991], [9.44, 8.628, 7.655], [3.912, 6.239, 7.595], [5.228, 2.692, 10.272], [4.35, 9.281, 9.193], [2.535, 6.518, 11.498], [8.556, 4.02, 8.417], [9.779, 0.637, 7.604], [5.106, 1.577, 12.765], [8.91, 7.737, 12.697], [2.232, 6.563, 5.598], [0.48, 2.237, 10.358], [5.472, 5.283, 9.498], [6.656, 9.279, 14.063], [8.244, 3.413, 9.871], [8.45, 7.312, 11.17], [7.074, 5.351, 5.169], [8.817, 5.601, 8.74], [6.637, 6.586, 13.996], [9.993, 3.36, 5.931], [0.659, 5.348, 10.081], [2.617, 0.84, 10.937], [3.708, 4.437, 5.643], [0.554, 10.134, 9.586], [3.584, 1.677, 6.252], [8.021, 5.735, 11.316], [7.146, 3.866, 5.837], [3.126, 4.344, 10.016], [1.88, 8.935, 12.56], [8.356, 10.195, 9.482], [3.0, 8.065, 11.754], [5.812, 2.971, 5.607], [0.934, -0.133, 15.112], [0.768, 6.06, 23.478], [7.771, 6.059, 23.471], [4.271, 9.94, 22.001], [6.02, 2.105, 23.101], [7.77, 9.942, 22.002], [6.02, 3.576, 21.709], [9.522, 6.104, 21.516], [9.519, 2.104, 23.108], [2.53, 2.732, 19.265], [3.826, 1.208, 16.235], [7.579, 1.756, 18.468], [2.632, 0.753, 19.366], [6.021, 6.103, 21.516], [9.521, 3.576, 21.717], [5.97, 6.306, 19.453], [0.872, 4.44, 15.37], [7.427, 4.125, 15.905], [5.877, 5.352, 15.911], [7.771, 4.69, 21.998], [7.766, 3.252, 23.529], [2.66, -0.006, 17.444], [0.771, 4.692, 22.004], [7.854, 2.332, 16.523], [5.692, 5.091, 17.88], [8.308, 1.364, 14.752], [4.087, 3.68, 18.289], [0.787, 3.489, 18.213], [4.269, 7.302, 19.248], [6.144, 7.378, 16.328], [2.517, 0.856, 21.519], [2.519, 8.828, 21.717], [9.366, 0.73, 19.268], [0.804, -0.212, 19.596], [2.945, 2.257, 14.541], [0.768, 9.942, 22.004], [6.022, 0.853, 21.518], [7.793, 8.495, 17.236], [2.516, 6.107, 21.52], [1.187, 7.539, 18.936], [4.27, 4.691, 22.0], [7.818, 5.074, 19.87], [4.272, 6.057, 23.474], [4.56, 3.595, 16.244], [9.519, 8.827, 21.712], [4.271, 3.25, 23.527], [4.636, 1.696, 18.188], [6.021, 8.825, 21.712], [6.088, 0.438, 19.166], [9.292, 9.977, 17.601], [9.862, 4.894, 17.725], [0.77, 0.81, 23.479], [7.532, 7.46, 18.949], [9.425, 6.112, 19.292], [2.52, 2.104, 23.104], [4.213, -0.345, 14.826], [7.769, 8.501, 23.529], [0.767, 8.502, 23.53], [7.784, -0.365, 19.957], [4.1, 5.875, 14.968], [2.567, 6.307, 19.416], [2.519, 7.355, 23.105], [4.271, 8.499, 23.528], [0.77, 3.253, 23.531], [5.943, 1.451, 15.863], [7.77, 0.81, 23.478], [4.274, -0.26, 19.909], [4.269, 0.808, 23.473], [2.52, 3.577, 21.715], [9.52, 0.856, 21.522], [6.02, 7.353, 23.101], [9.519, 7.354, 23.102], [6.507, 0.71, 14.149], [9.532, 7.309, 17.541], [9.553, 3.649, 12.108], [5.127, 8.148, 14.541], [10.412, 2.358, 19.459], [0.469, 1.958, 15.143], [2.849, 4.258, 15.381], [9.829, 2.385, 16.903], [2.599, 5.007, 17.688], [2.844, 0.624, 13.034], [0.98, 7.5, 15.618], [7.27, 8.425, 10.9], [0.263, 8.744, 14.03], [0.736, 1.728, 12.936], [8.707, 8.052, 15.23], [4.294, 4.79, 19.936], [10.176, 6.017, 16.0], [6.34, 9.799, 17.627], [9.134, 5.743, 14.318], [0.762, 4.996, 19.832], [2.155, 2.592, 16.773], [0.826, 9.051, 17.432]]}, "run_times": ["melt and quench of 2 cells with the learned potential PET-MAD, 64 runs (166 atoms): 2,063 to 6,118 s each on 4 vCPUs (AMD EPYC, Intel Xeon).", "r²SCAN relaxation, 128 runs (166 atoms): 125 to 1,102 s each on 16 vCPUs (AMD EPYC, Intel Xeon).", "HSE06 single point, 4 runs (166 atoms): 423 to 1,475 s each on 16 vCPUs (AMD EPYC, Intel Xeon)."]}